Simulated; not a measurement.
{"formula": "Mn2NbAl", "space_group": "Fm-3m", "property": "plasma frequency and Fermi velocity", "method": {"name": "r²SCAN", "program": "The DFT code and BoltzTraP2 26.3.1", "known_error": "In our tests on 28 metals, its plasma frequencies missed the measured ones by 13% in the median and were mostly too high, most of all in the magnets Fe and FeSn, at 1.7 and 2.6 times the measured."}, "notes": ["BoltzTraP2 interpolated the bands from 120 irreducible k-points. The sums over the Fermi surface are at 300 K, without spin–orbit coupling. The plasma frequency is Drude's, unscreened. All electrons are taken to have one mean free path λ, which isn't calculated. Correlations that make electrons heavier are left out.", "These are the figures of the magnetic order that is given, and can change much with that order.", "The remaining notes are on the crystal's structure and ground state.", "r²SCAN can give a metal moments that are too large, or that the real one lacks, and can choose the wrong order.", "r²SCAN's large moments on Mn made several metals' volumes over 5% too large in our tests."], "values": {"plasma_frequency_eV": 4.29, "rms_fermi_velocity_1e5_m_per_s": 3.79, "resistivity_times_mean_free_path_1e-16_ohm_m2": 10.9, "spin_polarisation_of_current_percent": 14}, "structure": {"cell": {"a": 6.22}, "sites": [["Mn", "8c", 0.25, 0.25, 0.25], ["Nb", "4a", 0, 0, 0], ["Al", "4b", 0.5, 0.5, 0.5]], "relaxed_in": "r²SCAN", "starting_structure": "a calculated one from the Open Quantum Materials Database"}, "ground_state": {"method": "r²SCAN", "program": "dft", "energy_above_hull_meV_per_atom": 0, "magnetic_order": "ferrimagnetic"}, "notes_on_the_results": {"notes": ["The mean plasma frequency is 3.24 eV for the majority spin and 2.82 eV for the minority spin, which add in squares. In these sums the two spins have 0.38 and 0.36 states per eV and atom, with root-mean-square velocities of 3.97 and 3.58 × 10⁵ m/s. With one relaxation time, the current's spin polarisation is 14%, in favour of the majority spin."]}, "run_times": {"this_property": ["r²SCAN single point with band energies, 3 runs (4 atoms, 15×15×15 k-mesh, spin-polarised): from 11 s (bands at 56 k-points) to 18 s (bands at 320 k-points) on 4 vCPUs (AMD EPYC), summing to 42 s.", "BoltzTraP2, band interpolation and Boltzmann transport, 2 runs (4 atoms, 6 bands): 9 s (56 irreducible k-points) and 11 s (120 irreducible k-points) on 4 vCPUs (AMD EPYC).", "Together these used 4.1 vCPU-minutes."]}}